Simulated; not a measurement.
{"formula": "W5RuIr6", "space_group": "Immm", "property": "Bader charges", "method": {"name": "r²SCAN, with Bader's analysis of the density", "program": "our DFT code", "known_error": "In our tests on over 100 crystals, our DFT code's and VASP's mean charges of an element differed by 0.01 e in the median, and by about 0.3 e at most, in perchlorates, where our DFT code's match a calculation with all the electrons."}, "notes": ["Sites are numbered by element in the order of the structure's list, and are given only where an element's atoms differ by 0.05 e or more.", "A Bader charge is not an oxidation state: in a salt it's usually smaller, and in an alloy it also counts how the atoms share the space.", "Our own script averages the atoms' charges, and gives any maximum of the density on a bond between two like atoms of a non-metal or metalloid to those atoms.", "Electrons between the atoms, as in an electride, count as an atom's unless the density has a maximum there.", "The values leave out spin–orbit coupling."], "structure": {"cell": {"a": 3.885, "b": 7.796, "c": 11.66}, "sites": [["W", "2a", 0, 0, 0], ["W", "4i", 0, 0, 0.3354], ["W", "4j", 0.5, 0, 0.1663], ["Ru", "2d", 0.5, 0, 0.5], ["Ir", "4h", 0, 0.2504, 0.5], ["Ir", "8l", 0, 0.251, 0.1663]], "relaxed_in": "r²SCAN", "starting_structure": "a calculated one from the Alexandria database"}, "values": {"mean_charges_e": {"W": 0.97, "Ru": 0.01, "Ir": -0.81}, "charges_of_unlike_sites_e": {"W1": 0.92, "W2": 1.07, "W3": 0.89}, "mean_basin_volumes_Å3": {"W": 12.9, "Ru": 13.7, "Ir": 16.4}}, "ground_state": {"method": "r²SCAN", "program": "our DFT code", "energy_above_hull_meV_per_atom": 53, "magnetic_order": "none"}, "run_times": {"this_property": ["Our DFT code, r²SCAN single point with Bader charges (12 atoms, 540 k-points): 14 s on 16 vCPUs (AMD EPYC)."]}}